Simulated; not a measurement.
{"formula": "Sr3Ca5Mn3Fe5O24", "space_group": "P1", "property": "electric field gradients and quadrupole couplings", "method": {"name": "r²SCAN+U (U = 1.7 eV on Mn and 2.5 eV on Fe)", "program": "dft", "known_error": "In our tests on 74 crystals, none a known magnet or with a U, 83 quadrupole couplings lay typically 10% from the measured ones, but small ones can be far off, and in four salts with nearly degenerate d orbitals Fe's Mössbauer splittings were mostly 1.6 to 3 times too large."}, "notes": ["The gradients are for atoms at rest. Vzz is the tensor's principal value of largest size. A coupling is the size of eQVzz/h, for the isotope's tabulated quadrupole moment Q (Stone, IAEA, INDC(NDS)-0833, 2021). A site's number counts its element's sites in the structure's order.", "The gradients are those of the magnetic state, whose order, uneven filling of the orbitals or slight distortion can give a site a gradient or an asymmetry that the structure's symmetry forbids. Where it makes a site's atoms differ, the largest is given. An NQR line leaves out the hyperfine field of that order, which would split it.", "The remaining notes are on the crystal's structure and ground state.", "r²SCAN+U can choose the wrong magnetic order, or give one to a crystal that really has none."], "caution": "Some of these results are doubtful; see the notes after them.", "structure": {"cell": {"a": 7.572, "b": 7.567, "c": 7.607, "alpha": 90.08, "beta": 90.01, "gamma": 89.99}, "sites": [["Sr", "1a", 0, 0, 0], ["Sr", "1a", 0.0001, 0.4981, 0.4976], ["Sr", "1a", 1.0005, -0.0041, 0.5], ["Ca", "1a", -0.0002, 0.4894, 0.0016], ["Ca", "1a", 0.4997, 0.5209, 0.0225], ["Ca", "1a", 0.4999, 0.514, 0.5252], ["Ca", "1a", 0.4995, 1.0203, 0.0255], ["Ca", "1a", 0.5004, 1.0171, 0.5198], ["Mn", "1a", 0.2534, 0.2577, 0.258], ["Mn", "1a", 0.2542, 0.7541, 0.2584], ["Mn", "1a", 0.746, 0.7541, 0.2583], ["Fe", "1a", 0.2533, 0.2555, 0.7606], ["Fe", "1a", 0.2534, 0.7546, 0.7607], ["Fe", "1a", 0.7468, 0.2574, 0.2583], ["Fe", "1a", 0.7467, 0.255, 0.7608], ["Fe", "1a", 0.7469, 0.7543, 0.7606], ["O", "1a", -0.0003, 0.7271, 0.7892], ["O", "1a", 0.0007, 0.7831, 0.2382], ["O", "1a", 0.0015, 0.2298, 0.2733], ["O", "1a", 0.2366, 0.2299, 0.0104], ["O", "1a", 0.2174, 0.5059, 0.2226], ["O", "1a", 0.2807, 0.5052, 0.788], ["O", "1a", 0.2879, 0.7837, 0.0111], ["O", "1a", 0.2315, 1.0039, 0.7343], ["O", "1a", 0.2773, 0.283, 0.507], ["O", "1a", 0.2318, 0.7284, 0.5075], ["O", "1a", 0.2914, 1.0047, 0.2855], ["O", "1a", 0.4987, 0.2902, 0.2322], ["O", "1a", 0.4997, 0.7082, 0.2839], ["O", "1a", 0.5003, 0.7762, 0.7241], ["O", "1a", 0.5024, 0.2215, 0.7775], ["O", "1a", 0.7232, 0.2812, 0.5111], ["O", "1a", 0.7685, 0.7299, 0.5075], ["O", "1a", 0.7109, 1.0037, 0.283], ["O", "1a", 0.7698, 0.0055, 0.7347], ["O", "1a", 0.7638, 0.2321, 1.0064], ["O", "1a", 0.7178, 0.5035, 0.7871], ["O", "1a", 0.7817, 0.5075, 0.2251], ["O", "1a", 0.7124, 0.7828, 0.011], ["O", "1a", 0.9974, 0.2795, 0.7484]], "relaxed_in": "r²SCAN+U (U = 1.7 eV on Mn and 2.5 eV on Fe)", "starting_structure": "a calculated one from the Materials Project"}, "values": {"sites": {"Sr1": {"Vzz_1e21_V_per_m2": -3.67, "asymmetry": 0.36, "isotope": "87Sr", "quadrupole_coupling_size_MHz": 27.1, "highest_NQR_line_MHz": 4.46}, "Sr2": {"Vzz_1e21_V_per_m2": 3.5, "asymmetry": 0.41, "isotope": "87Sr", "quadrupole_coupling_size_MHz": 25.8, "highest_NQR_line_MHz": 4.24}, "Sr3": {"Vzz_1e21_V_per_m2": -3.97, "asymmetry": 0.8, "isotope": "87Sr", "quadrupole_coupling_size_MHz": 29.3, "highest_NQR_line_MHz": 4.61}, "Ca1": {"Vzz_1e21_V_per_m2": -2.19, "asymmetry": 0.94, "isotope": "43Ca", "quadrupole_coupling_size_MHz": 2.16, "highest_NQR_line_MHz": 0.42}, "Ca2": {"Vzz_1e21_V_per_m2": -1.72, "asymmetry": 0.5, "isotope": "43Ca", "quadrupole_coupling_size_MHz": 1.7, "highest_NQR_line_MHz": 0.354}, "Ca3": {"Vzz_1e21_V_per_m2": -1.67, "asymmetry": 0.43, "isotope": "43Ca", "quadrupole_coupling_size_MHz": 1.65, "highest_NQR_line_MHz": 0.347}, "Ca4": {"Vzz_1e21_V_per_m2": 1.76, "asymmetry": 0.49, "isotope": "43Ca", "quadrupole_coupling_size_MHz": 1.74, "highest_NQR_line_MHz": 0.363}, "Ca5": {"Vzz_1e21_V_per_m2": -2.15, "asymmetry": 0.8, "isotope": "43Ca", "quadrupole_coupling_size_MHz": 2.12, "highest_NQR_line_MHz": 0.424}, "Mn1": {"Vzz_1e21_V_per_m2": 1.9, "asymmetry": 0.27, "Vzz_axis": "along b (towards a neighbouring O)", "isotope": "55Mn", "quadrupole_coupling_size_MHz": 15.2, "highest_NQR_line_MHz": 4.49}, "Mn2": {"Vzz_1e21_V_per_m2": -1.16, "asymmetry": 0.09, "Vzz_axis": "towards a neighbouring O", "isotope": "55Mn", "quadrupole_coupling_size_MHz": 9.29, "highest_NQR_line_MHz": 2.78}, "Mn3": {"Vzz_1e21_V_per_m2": 1.62, "asymmetry": 0.39, "Vzz_axis": "towards a neighbouring O", "isotope": "55Mn", "quadrupole_coupling_size_MHz": 12.9, "highest_NQR_line_MHz": 3.77}, "Fe1": {"Vzz_1e21_V_per_m2": null}, "Fe2": {"Vzz_1e21_V_per_m2": 0.32, "asymmetry": 0.71}, "Fe3": {"Vzz_1e21_V_per_m2": null}, "Fe4": {"Vzz_1e21_V_per_m2": null}, "Fe5": {"Vzz_1e21_V_per_m2": -0.41, "asymmetry": 0.94}, "O1": {"Vzz_1e21_V_per_m2": 12.2, "asymmetry": 0.07, "isotope": "17O", "quadrupole_coupling_size_MHz": 7.53, "highest_NQR_line_MHz": 2.26}, "O2": {"Vzz_1e21_V_per_m2": 11.1, "asymmetry": 0.03, "isotope": "17O", "quadrupole_coupling_size_MHz": 6.88, "highest_NQR_line_MHz": 2.06}, "O3": {"Vzz_1e21_V_per_m2": 11.7, "asymmetry": 0.04, "isotope": "17O", "quadrupole_coupling_size_MHz": 7.23, "highest_NQR_line_MHz": 2.17}, "O4": {"Vzz_1e21_V_per_m2": 11.7, "asymmetry": 0.06, "isotope": "17O", "quadrupole_coupling_size_MHz": 7.24, "highest_NQR_line_MHz": 2.17}, "O5": {"Vzz_1e21_V_per_m2": 10.7, "asymmetry": 0.21, "isotope": "17O", "quadrupole_coupling_size_MHz": 6.61, "highest_NQR_line_MHz": 1.97}, "O6": {"Vzz_1e21_V_per_m2": 12.4, "asymmetry": 0.03, "isotope": "17O", "quadrupole_coupling_size_MHz": 7.69, "highest_NQR_line_MHz": 2.31}, "O7": {"Vzz_1e21_V_per_m2": 11.9, "asymmetry": 0.09, "isotope": "17O", "quadrupole_coupling_size_MHz": 7.37, "highest_NQR_line_MHz": 2.21}, "O8": {"Vzz_1e21_V_per_m2": 12.7, "asymmetry": 0.05, "isotope": "17O", "quadrupole_coupling_size_MHz": 7.88, "highest_NQR_line_MHz": 2.36}, "O9": {"Vzz_1e21_V_per_m2": 11.2, "asymmetry": 0.06, "isotope": "17O", "quadrupole_coupling_size_MHz": 6.95, "highest_NQR_line_MHz": 2.08}, "O10": {"Vzz_1e21_V_per_m2": 12.2, "asymmetry": 0.05, "isotope": "17O", "quadrupole_coupling_size_MHz": 7.56, "highest_NQR_line_MHz": 2.27}, "O11": {"Vzz_1e21_V_per_m2": 10.6, "asymmetry": 0.15, "isotope": "17O", "quadrupole_coupling_size_MHz": 6.53, "highest_NQR_line_MHz": 1.95}, "O12": {"Vzz_1e21_V_per_m2": 11.6, "asymmetry": 0.0, "isotope": "17O", "quadrupole_coupling_size_MHz": 7.17, "highest_NQR_line_MHz": 2.15}, "O13": {"Vzz_1e21_V_per_m2": 10.6, "asymmetry": 0.26, "isotope": "17O", "quadrupole_coupling_size_MHz": 6.59, "highest_NQR_line_MHz": 1.95}, "O14": {"Vzz_1e21_V_per_m2": 13.5, "asymmetry": 0.03, "isotope": "17O", "quadrupole_coupling_size_MHz": 8.33, "highest_NQR_line_MHz": 2.5}, "O15": {"Vzz_1e21_V_per_m2": 13.0, "asymmetry": 0.04, "isotope": "17O", "quadrupole_coupling_size_MHz": 8.06, "highest_NQR_line_MHz": 2.42}, "O16": {"Vzz_1e21_V_per_m2": 12.3, "asymmetry": 0.02, "isotope": "17O", "quadrupole_coupling_size_MHz": 7.64, "highest_NQR_line_MHz": 2.29}, "O17": {"Vzz_1e21_V_per_m2": 11.8, "asymmetry": 0.07, "isotope": "17O", "quadrupole_coupling_size_MHz": 7.31, "highest_NQR_line_MHz": 2.19}, "O18": {"Vzz_1e21_V_per_m2": 11.2, "asymmetry": 0.05, "isotope": "17O", "quadrupole_coupling_size_MHz": 6.96, "highest_NQR_line_MHz": 2.09}, "O19": {"Vzz_1e21_V_per_m2": 13.1, "asymmetry": 0.04, "isotope": "17O", "quadrupole_coupling_size_MHz": 8.1, "highest_NQR_line_MHz": 2.43}, "O20": {"Vzz_1e21_V_per_m2": 13.2, "asymmetry": 0.09, "isotope": "17O", "quadrupole_coupling_size_MHz": 8.18, "highest_NQR_line_MHz": 2.45}, "O21": {"Vzz_1e21_V_per_m2": 12.7, "asymmetry": 0.02, "isotope": "17O", "quadrupole_coupling_size_MHz": 7.87, "highest_NQR_line_MHz": 2.36}, "O22": {"Vzz_1e21_V_per_m2": 11.5, "asymmetry": 0.11, "isotope": "17O", "quadrupole_coupling_size_MHz": 7.14, "highest_NQR_line_MHz": 2.14}, "O23": {"Vzz_1e21_V_per_m2": 11.5, "asymmetry": 0.08, "isotope": "17O", "quadrupole_coupling_size_MHz": 7.11, "highest_NQR_line_MHz": 2.13}, "O24": {"Vzz_1e21_V_per_m2": 12.3, "asymmetry": 0.07, "isotope": "17O", "quadrupole_coupling_size_MHz": 7.62, "highest_NQR_line_MHz": 2.28}}}, "ground_state": {"method": "r²SCAN+U", "program": "dft", "energy_above_hull_meV_per_atom": 28, "magnetic_order": "ferromagnetic", "kind_of_order_is_decided_in_this_method": false}, "notes_on_the_results": {"notes": ["In 10²¹ V/m², Vzz comes out as −0.74 (asymmetry 0.27) at Fe1, +1.22 (asymmetry 0.45) at Fe3 and −0.4 (asymmetry 0.98) at Fe4. That isn't given as a value, since it changes much with the k-points.", "At Mn1, a coarser mesh of k-points changes the gradient by 5%.", "By Löwdin's projections, Mn1's d orbitals hold 4.98 electrons, and dxy + dx²−y² − (dxz + dyz)/2 − dz² is +0.04, with z along the axis of Vzz; Mn2's d orbitals hold 4.98 electrons, and dxy + dx²−y² − (dxz + dyz)/2 − dz² is −0.04, with z along the axis of Vzz; Mn3's d orbitals hold 4.98 electrons, and dxy + dx²−y² − (dxz + dyz)/2 − dz² is +0.04, with z along the axis of Vzz. These counts move charge from anions to cations, so they compare only between sites with like neighbours, and to about 0.03 electron. A positive imbalance makes Vzz more positive, but uneven p orbitals, which aren't counted, often outweigh it.", "At Sr1, Sr2, Sr3, Ca1, Ca2, Ca3, Ca4, Ca5, Fe2, Fe5, O1, O2, O3, O4, O5, O6, O7, O8, O9, O10, O11, O12, O13, O14, O15, O16, O17, O18, O19, O20, O21, O22, O23 and O24, a coarser mesh of k-points may change the gradient by up to a quarter, or by 0.04 × 10²¹ V/m² where it is small.", "Where the asymmetry is near 1, Vzz's sign and axis say little.", "The remaining notes are on the crystal's structure and ground state.", "The crystal's relaxation moved far from the starting structure.", "The magnetic order is undecided, since the lowest states are too close to rank with confidence.", "The electrons with a U may settle in several states, and this is the lowest that a search found in this cell.", "The crystal comes out as a metal with its U, which suits insulators: a U favours moments, and an order of charges or orbitals that would open a gap can be missed."]}, "run_times": {"this_property": ["r²SCAN+U single point with electric field gradients, 2 runs (40 atoms, spin-polarised): 6.7 min (128 k-points) and 21 min (250 k-points) on 16 vCPUs (Intel Xeon).", "r²SCAN+U single point (40 atoms, 200 k-points, spin-polarised): 12 min on 16 vCPUs (Intel Xeon).", "Together these used 11 vCPU-hours."]}}